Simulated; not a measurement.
{"formula": "Nb3CrGa2C2", "space_group": "P3m1", "property": "plasma frequency and Fermi velocity", "method": {"name": "r²SCAN", "program": "The DFT code and BoltzTraP2 26.3.1", "known_error": "In our tests on 28 metals, its plasma frequencies missed the measured ones by 13% in the median and were mostly too high, most of all in the magnets Fe and FeSn, at 1.7 and 2.6 times the measured."}, "notes": ["BoltzTraP2 interpolated the bands from 181 irreducible k-points. The sums over the Fermi surface are at 300 K, without spin–orbit coupling. The plasma frequency is Drude's, unscreened. All electrons are taken to have one mean free path λ, which isn't calculated. Correlations that make electrons heavier are left out.", "These are the figures of the magnetic order that is given, and can change much with that order.", "The remaining notes are on the crystal's structure and ground state.", "r²SCAN puts the magnetic metals Cr, Fe and Co too low in energy beside many of their compounds, so one that has been made can seem unstable, most of all where that element is among its competing phases.", "r²SCAN can give a metal moments that are too large, or that the real one lacks, and can choose the wrong order."], "caution": "The crystal's structure or ground state is in some doubt; see the notes after the results.", "values": {"plasma_frequency_eV": 3.19, "rms_fermi_velocity_1e5_m_per_s": 3.67, "resistivity_times_mean_free_path_1e-16_ohm_m2": 20.5, "lowest_plasma_frequency_eV": 1.59, "highest_plasma_frequency_eV": 3.74, "resistivity_times_mean_free_path_along_best_axis_1e-16_ohm_m2": 15.3, "resistivity_times_mean_free_path_along_worst_axis_1e-16_ohm_m2": 64.4, "spin_polarisation_of_current_percent": 3}, "structure": {"cell": {"a": 3.097, "c": 13.391}, "sites": [["Nb", "1a", 0, 0, 0], ["Nb", "1a", 0, 0, 0.327], ["Nb", "1b", "1/3", "2/3", 0.5118], ["Cr", "1b", "1/3", "2/3", 0.8324], ["Ga", "1a", 0, 0, 0.6768], ["Ga", "1b", "1/3", "2/3", 0.163], ["C", "1c", "2/3", "1/3", 0.4199], ["C", "1c", "2/3", "1/3", 0.9019]], "relaxed_in": "r²SCAN", "starting_structure": "a calculated one from the Open Quantum Materials Database"}, "ground_state": {"method": "r²SCAN", "program": "dft", "energy_above_hull_meV_per_atom": 55, "magnetic_order": "ferromagnetic", "kind_of_order_is_decided_in_this_method": false}, "notes_on_the_results": {"notes": ["The plasma frequency is 3.74 eV in the ab plane and 1.59 along c, with a root mean square of 3.19.", "The resistivity times λ is 15.3 × 10⁻¹⁶ Ω m² in the ab plane and 64.4 along c, with a harmonic mean of 20.5.", "The mean plasma frequency is 2.29 eV for the majority spin and 2.22 eV for the minority spin, which add in squares. In these sums the two spins have 0.23 and 0.17 states per eV and atom, with root-mean-square velocities of 3.45 and 3.95 × 10⁵ m/s. With one relaxation time, the current's spin polarisation is 3%, in favour of the majority spin.", "The remaining notes are on the crystal's structure and ground state.", "The magnetic order is undecided, since the lowest states are too close to rank with confidence."]}, "run_times": {"this_property": ["r²SCAN single point with band energies, 3 runs (8 atoms, 1,024 k-points, spin-polarised): from 16 s (bands at 100 k-points) to 30 s (bands at 320 k-points) on 16 vCPUs (AMD EPYC), summing to 65 s.", "BoltzTraP2, band interpolation and Boltzmann transport, 2 runs (8 atoms, 11 bands): 6 s (100 irreducible k-points) and 6 s (181 irreducible k-points) on 4 vCPUs (AMD EPYC).", "Together these used 18 vCPU-minutes."]}}